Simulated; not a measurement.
{"subject": "Segregation of Cl in place of Al to the Σ3 (111)[1-10] symmetric tilt boundary of NiAl (CsCl type)", "series": ["Guests in place of Al at the Σ3 (111)[1-10] symmetric tilt boundary of NiAl (CsCl type), in which the guest changes", "Cl in place of Al at the grain boundaries of NiAl (CsCl type), in which the boundary changes"], "method": "Plane-wave PAW r²SCAN, at a cutoff of 480 eV, with no spin–orbit coupling, zero-point energy or entropy. The periodic cell has 128 sites and one guest for every 0.57 nm² of the boundary, 8.1 Å from its images. Its size is fixed, and its second boundary, whose atoms are held, is 13.6 Å away. The learned potential PET-MAD proposed forms at the boundary from 30 starts. r²SCAN relaxed 3 of those forms, mostly the likeliest to be lowest. The perfect crystal, in a cell of 128 sites, was searched likewise. Throughout, the perfect crystal included, the guest replaces one Al atom. It may prefer another sort of site, which isn't compared here. A guest beside a vacancy wasn't tried, and a large one may lie lower there. Relaxations ran to 0.015 eV/Å, looser than the program's default, on 6 k-points with a Gaussian smearing of 0.25 eV. Each energy is a single point on 35 k-points, at a smearing of 0.15 eV, with a search for lower electronic states, extrapolated to no smearing. In those the program solves a few k-points and interpolates to the rest, which isn't its default, and the search's trials take a coarser mesh. The other cells' meshes are about as dense. The other methods are such single points on r²SCAN's lowest structures, scaled to their own volume of NiAl: PBEsol (390 eV, lengths × 0.9993) and RPBE (390 eV, lengths × 1.0186). Neighbours are an element's atoms up to 1.25 times as far as its nearest. A segregation energy is a form's energy less that of the guest's lowest form in the perfect crystal, so a negative one means that the boundary binds it. Whether the guest would dissolve or precipitate isn't tested.", "known_errors": "In our tests on 6 cases in conducting compounds, twice the area moved the lowest segregation energy by 0.03 eV on average (3% of the mean size, and at most 0.05 eV), and the change in the work of separation by 0.02 eV on average (2% of the mean size, and at most 0.03 eV). Harder searches on other potentials found a form over 0.05 eV lower, in the bulk or at the boundary, in 1 of 20 random cases, and on the faces in 1 of 20. The wider cells were of NiAl, RuAl and TiN, the searches were in those, ZrN and TaN, and neither had a silicide or an antisite.", "lab_check": "Too few measurements could be compared to pass or fail our segregation energies in conducting compounds. Against the only one, a loosely measured free energy in NiAl, r²SCAN bound the guest too strongly, by 438% of the measured size.", "clean_boundary": {"method": "r²SCAN", "crystal": "CsCl type", "sigma": 3, "disorientation_deg": 60.0, "energy_J_m2": 0.834, "excess_volume_A": 0.34, "work_of_separation_J_m2": 3.69, "roomiest_hole_radius_A": 1.94, "roomiest_hole_radius_in_the_bulk_A": 1.6, "repeat_in_coincidence_cells": 1, "found_by": "A search of 665 trials on interatomic potentials, ranked by the learned PET-MAD, varied the grains' slide, the boundary's number of atoms and its repeat, at the crystal's composition. r²SCAN relaxed the lowest candidates, and this is the lowest of those that ended soundly, or the simplest that ties with it."}, "in_the_perfect_crystal": [{"form": "in place of Al", "r²SCAN": {"site_without_the_guest": {"neighbours": "8 Ni at a mean 2.48 Å and 6 Al at a mean 2.86 Å", "Voronoi_volume_A3": 11.7}, "guest_off_that_site_A": 0.5, "guest_to_neighbours_A": {"Ni": [2.34, 2.34, 2.34, 2.34, 2.87, 2.88, 2.88, 2.88], "Al": [2.5, 2.96, 2.96, 2.96, 2.96]}, "guest_Voronoi_volume_A3": 12.8, "largest_move_of_the_host_A": 0.13, "guest_Bader_charge_e": -0.73}}], "at_the_boundary": [{"form": "in place of Al, 1.8 Å from the plane", "such_places_per_nm2": 14.08, "r²SCAN": {"site_without_the_guest": {"neighbours": "7 Ni at a mean 2.46 Å and 7 Al at a mean 3.01 Å", "Voronoi_volume_A3": 12.8}, "guest_off_that_site_A": 0.53, "guest_to_neighbours_A": {"Ni": [2.33, 2.33, 2.33, 2.77, 2.78, 2.78], "Al": [2.81, 2.81, 2.81, 3.04, 3.28, 3.28, 3.29]}, "guest_Voronoi_volume_A3": 14.0, "largest_move_of_the_host_A": 0.18, "guest_Bader_charge_e": -0.69, "segregation_energy_eV": -1.01}}, {"form": "in place of Al, on the plane (the roomiest site)", "such_places_per_nm2": 7.04, "r²SCAN": {"site_without_the_guest": {"neighbours": "8 Ni at a mean 2.61 Å and 6 Al at a mean 2.93 Å", "Voronoi_volume_A3": 14.0}, "guest_off_that_site_A": 0.77, "guest_to_neighbours_A": {"Ni": [2.39, 2.39, 2.45, 2.46, 2.84, 2.84], "Al": [2.53, 2.54]}, "guest_Voronoi_volume_A3": 14.9, "largest_move_of_the_host_A": 0.19, "guest_Bader_charge_e": -0.75, "segregation_energy_eV": -1.01}}, {"form": "in place of Al, 3.5 Å from the plane (the tightest site)", "such_places_per_nm2": 14.08, "r²SCAN": {"site_without_the_guest": {"neighbours": "8 Ni at a mean 2.47 Å and 6 Al at a mean 2.88 Å", "Voronoi_volume_A3": 11.6}, "guest_off_that_site_A": 0.56, "guest_to_neighbours_A": {"Ni": [2.2, 2.26, 2.33, 2.34], "Al": [2.61, 2.83, 2.85, 3.12, 3.13]}, "guest_Voronoi_volume_A3": 12.6, "largest_move_of_the_host_A": 0.27, "guest_Bader_charge_e": -0.71, "segregation_energy_eV": -0.44}}], "lowest_form": {"segregation_energy_eV": {"r²SCAN": -1.01, "PBEsol": -0.86, "RPBE": -0.87}, "agreement": "The methods agree on the sign. In r²SCAN, PBEsol and RPBE the boundary binds the guest. They span 0.15 eV, or 15% of the largest."}, "cohesion": {"method": "The cell is parted at the weakest cut that was found for the clean boundary (others may be as weak) by 13 Å of vacuum, with a dipole correction, and relaxed. The change in the work of separation is the guest's energy on the faces less that in its lowest form at the boundary (Rice and Wang's measure), so a positive one strengthens it and a negative one embrittles it. This is ideal brittle parting, with no plasticity, and it matters only as far as the guest gathers there. r²SCAN relaxed 3 of the potential's forms on the faces.", "lab_check": "Too few measurements could be compared to pass or fail our changes to cohesion in conducting compounds. r²SCAN had the right sign for 0 of 2 guests that mechanical tests find to strengthen NiAl's boundaries, or for 2 of 2 with the guest left where the cut finds it. No other compound was checked.", "doubts": ["Some of these results are doubtful; see the notes after them."], "with_the_guest_in_its_lowest_form_on_or_just_under_either_face": {"form": "1.4 Å beyond the outermost plane of a face that ends in Al, with one Al site left empty 3.0 Å away", "r²SCAN": {"site_without_the_guest": {"neighbours": "4 Ni at a mean 2.48 Å and 3 Al at a mean 2.79 Å"}, "guest_off_that_site_A": 3.05, "guest_to_neighbours_A": {"Al": [2.23], "Ni": [2.38]}, "largest_move_of_the_host_A": 0.15, "guest_Bader_charge_e": -0.78, "change_in_work_function_eV": 0.16, "segregation_energy_eV": -5.43}, "change_in_work_of_separation_eV_per_guest": {"r²SCAN": -4.42, "PBEsol": -3.91, "RPBE": -4.26}, "at_this_coverage": {"r²SCAN": {"J_m2": -1.25, "percent_of_the_clean_work": -33.8}}, "agreement": "The methods agree on the sign. In r²SCAN, PBEsol and RPBE it lowers the work of separation of the boundary. They span 0.51 eV, or 12% of the largest."}, "with_the_guest_left_where_that_cut_finds_it": {"form": "1.3 Å beyond the outermost plane of a face that ends in Al, with one Al site left empty 4.7 Å away", "r²SCAN": {"site_without_the_guest": {"neighbours": "7 Ni at a mean 2.48 Å and 6 Al at a mean 2.86 Å", "Voronoi_volume_A3": 13.1}, "guest_off_that_site_A": 4.73, "guest_to_neighbours_A": {"Al": [2.26], "Ni": [2.35]}, "largest_move_of_the_host_A": 1.04, "guest_Bader_charge_e": -0.8, "change_in_work_function_eV": 0.0, "segregation_energy_eV": -4.69}, "change_in_work_of_separation_eV_per_guest": {"r²SCAN": -3.68, "PBEsol": -3.16, "RPBE": -3.56}, "at_this_coverage": {"r²SCAN": {"J_m2": -1.04, "percent_of_the_clean_work": -28.1}}, "agreement": "The methods agree on the sign. In r²SCAN, PBEsol and RPBE it lowers the work of this parting, which isn't the easiest. They span 0.52 eV, or 14% of the largest."}, "notes_on_the_results": {"doubts": ["So its faces are metastable, and the value of a guest that disturbs them is unsure by up to about 0.7 eV."]}}, "structure": {"about": "The lowest form at the boundary, relaxed in r²SCAN, in Å, from the guest outwards. The boundary is normal to z.", "cell": [[8.1, 0.0, 0.0], [4.05, 7.015, 0.0], [0.0, 0.0, 27.127]], "atoms": "Cl 0.00 0.00 0.00; Ni 2.02 -1.16 0.04; Ni -2.01 -1.16 0.04; Ni 0.00 2.33 0.04; Ni 0.00 -2.40 -1.39; Ni -2.08 1.20 -1.39; Ni 2.09 1.21 -1.39; Al 0.00 -2.49 1.30; Al -2.15 1.24 1.30; Al 2.16 1.25 1.30; Al 0.00 0.00 3.04; Ni 0.00 0.00 -3.19; Al -2.01 -1.16 -2.32; Al 2.01 -1.16 -2.32; Al 0.00 2.32 -2.32; Ni -2.04 -1.18 2.43; Ni 2.04 -1.18 2.43; Ni 0.00 2.36 2.43; Al -2.03 -3.50 -0.54; Al -4.05 0.00 -0.54; Ni 0.00 -2.32 3.83; Ni -2.01 1.17 3.83; Ni 2.02 1.17 3.83; Al 0.00 -2.34 -3.89; Al 2.02 1.17 -3.90; Al -2.03 1.17 -3.89; Ni 4.05 2.34 0.06; Al -4.05 -2.34 1.22; Ni -4.05 -2.34 -1.38; Al -2.03 -3.50 3.05; Al -4.05 -0.01 3.05; Ni -2.03 -3.50 -3.09; Ni -4.05 0.00 -3.09; Al 4.05 2.34 -2.30; Ni 4.05 2.34 2.49; Ni 2.03 -1.17 -4.77; Ni -2.03 -1.17 -4.77; Ni 0.00 2.34 -4.77; Al 2.02 -1.17 4.78; Al 0.00 2.34 4.78; Al -2.02 -1.17 4.78; Ni 0.00 0.00 5.55; Al 0.00 0.00 -5.59; Ni -4.05 -2.34 3.86; Al -4.05 -2.34 -3.90; Ni 4.05 2.34 -4.74; Al 4.05 2.34 4.80; Al 0.00 -2.34 6.37; Al 2.02 1.17 6.37; Al -2.02 1.17 6.37; Ni 2.03 1.17 -6.37; Ni 0.00 -2.34 -6.37; Ni -2.03 1.17 -6.37; Ni -2.03 -3.50 5.56; Ni -4.05 -0.01 5.56; Al 4.05 0.00 -5.57; Al 2.02 3.51 -5.57; Al -6.07 -3.50 -0.54; Al 2.02 -1.17 -7.23; Ni 2.02 -1.17 7.23; Al 0.00 2.34 -7.23; Al -2.03 -1.17 -7.23; Ni 0.00 2.34 7.23; Ni -2.03 -1.17 7.23; Al -6.06 -3.50 3.05; Ni -6.07 -3.50 -3.09; Ni -4.05 -2.34 -6.36; Al -4.05 -2.34 6.38; Al 0.00 0.00 8.03; Ni 0.00 0.00 -8.06; Al 4.05 2.34 -7.22; Ni 4.05 2.34 7.23; Ni -6.07 -3.50 5.56; Al 6.07 3.51 -5.57; Al 4.05 0.00 8.04; Al 2.02 -3.51 8.04; Al 2.02 3.51 8.04; Ni 4.05 0.00 -8.05; Ni 2.02 3.51 -8.05; Al 2.02 1.17 -8.81; Al 0.00 -2.34 -8.81; Al -2.03 1.17 -8.81; Ni 2.02 1.17 8.84; Ni 0.00 -2.34 8.84; Ni -2.03 1.17 8.84; Al 2.02 -1.17 9.70; Al 0.00 2.34 9.70; Al -2.03 -1.17 9.70; Al -4.06 -2.34 -8.81; Ni -4.05 -2.34 8.84; Ni 2.02 -1.17 -9.75; Ni -0.01 2.34 -9.75; Ni -2.03 -1.17 -9.75; Ni 0.00 0.00 10.52; Al -0.01 0.00 -10.57; Ni 6.07 3.51 -8.05; Al 4.05 2.34 9.70; Ni 4.04 2.34 -9.75; Ni 4.05 0.00 10.52; Ni 2.02 3.51 10.52; Al 4.04 0.00 -10.57; Al 2.02 3.50 -10.57; Ni 2.02 1.17 -11.15; Ni -0.01 -2.34 -11.15; Ni -2.03 1.17 -11.15; Al 2.02 1.17 11.28; Al -0.01 -2.34 11.28; Al -2.03 1.17 11.28; Ni -4.06 -2.34 -11.15; Al -4.06 -2.34 11.28; Ni 2.02 -1.17 12.22; Ni -0.01 2.34 12.22; Ni -2.03 -1.17 12.22; Al 2.02 -1.17 -12.33; Al -0.01 2.34 -12.33; Al -2.03 -1.17 -12.33; Ni 6.07 3.51 10.52; Al 6.07 3.50 -10.57; Al -0.01 0.00 13.04; Ni 4.04 2.34 12.22; Al 4.04 2.34 -12.33; Al 4.04 0.00 13.04; Al 2.02 3.50 13.04; Ni 2.02 1.17 -13.51; Ni -0.01 -2.34 -13.51; Ni -2.03 1.17 -13.51; Ni -4.06 -2.34 -13.51; Al 6.07 3.50 13.04"}, "run_times": ["relaxations with the learned potential PET-MAD, which propose the guest's sites, 3 runs (128 atoms): 69 to 290 s each on 16 vCPUs (AMD EPYC).", "r²SCAN relaxation, 14 runs (128 atoms): 86 to 918 s each on 8 vCPUs (AMD EPYC).", "r²SCAN single point, with a search for lower electronic states, in the DFT code, 3 runs (128 atoms): 30 to 46 s each on one H200.", "r²SCAN single point, with a search for lower electronic states, in the DFT code (128 atoms): 48 s on one H100.", "PBEsol stresses of the perfect crystal, for its lattice, in the DFT code (2 atoms): 5 s on 16 vCPUs (AMD EPYC).", "PBEsol single point, with a search for lower electronic states, in the DFT code (128 atoms): 22 s on one H100.", "PBEsol single point, with a search for lower electronic states, in the DFT code, 5 runs (128 atoms): 18 to 29 s each on one H200.", "RPBE stresses of the perfect crystal, for its lattice, in the DFT code (2 atoms): 7 s on 16 vCPUs (AMD EPYC).", "RPBE single point, with a search for lower electronic states, in the DFT code, 6 runs (128 atoms): 17 to 29 s each on one H200.", "r²SCAN single point, with a search for lower electronic states, in the DFT code, 5 runs (128 atoms): 340 to 646 s each on 16 vCPUs (AMD EPYC).", "PBEsol single point, with a search for lower electronic states, in the DFT code (128 atoms): 158 s on 16 vCPUs (AMD EPYC).", "RPBE single point, with a search for lower electronic states, in the DFT code (128 atoms): 162 s on 16 vCPUs (AMD EPYC)."]}